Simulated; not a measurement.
{"material": "amorphous Ti₀.₈La₀.₂O₁.₉ on monolayer MoS₂", "family": "amorphous insulators on monolayer channels", "design": {"channel": "MoS2", "host": "Ti", "guest": "La", "share": 0.2, "nitrogen": 0}, "what": "one cell of amorphous Ti₀.₈La₀.₂O₁.₉", "formula": "La8Ti32O76", "method": "Quenched from the melt with the learned potential PET-MAD, which also gave the vibrations, and relaxed with its cell in r²SCAN (our DFT code). The gap with vibrations is from one snapshot, so its difference from the gap at rest is noisy. A gap is at Γ. It passes over one filled level for every 20 anions, and up to as many empty ones that are spread over fewer than ten atoms. Our DFT code is version 0.2.0, and VASP is version 6.6.1, in our patched build r10. PET-MAD gives forces in two ways, as the gradient of its energy and by a quicker direct prediction, which needn't agree with it. This cell was quenched with the gradient, and the glasses in the method's own check against measurements with the direct forces. The optical permittivity is from r²SCAN in VASP.", "check_against_measurements": {"summary": "This method failed its check, against 20 barriers for holes by photoemission on MoS₂ and WS₂ of one or more layers. A change of insulator was 1.31 eV off (root mean square), where 0.5 was allowed and predicting no change gives 1.28. The values were 1.0 eV off, and the worst, one each of TiO₂ and ZnO, 2.5 eV. Three changes of channel on silica were 0.95 eV off, against 0.57. Six conduction edges by internal photoemission were from 0.4 eV too low to 1.4 eV too high. These figures are from before hydrogen was tethered to the anions in the melt. The channel's gap, which the barrier for electrons subtracts, is unchecked, as are the density, the permittivity and the bonds.", "properties": {}}, "caveats": ["By our own rule, a cell is partly crystallised if its cations' strongest Bragg peak is over half a perfect crystal's. Glassy ones have 0.15 to 0.4 of it, and some lie between.", "The hybrid's gaps of these glasses can miss those of real films by about 2 eV either way. Silica's is 9.9 eV against a measured 8.9 (Afanas'ev and Stesmans, 2000)."], "quench_ps": 14.1, "partly_crystallised": false, "density_g_cm3": 3.855, "optical_permittivity_zz": 4.313, "gap_ev": {"r2scan": 3.4, "hse06": 4.574, "dielectric_dependent_pbe0": 5.167, "dielectric_dependent_pbe0_with_vibrations": 4.801}, "cations": {"La": {"anions_around": 7.75, "median_bond_angstrom": 2.527}, "Ti": {"anions_around": 5.156, "median_bond_angstrom": 1.907}}, "largest_force_left_ev_angstrom": 0.045, "structure_from_learned_potential": {"lattice_angstrom": [[11.83, 0.0, 0.0], [0.0, 11.83, 0.0], [0.0, 0.0, 11.83]], "sites_fractional": [["O", 0.5988, 0.767, 0.9611], ["O", 0.0663, 0.2374, 0.5898], ["O", 0.3291, 0.5486, 0.7607], ["O", 0.4238, 0.6221, 0.9282], ["Ti", 0.6379, 0.6773, 0.0924], ["Ti", 0.8234, 0.0335, 0.1753], ["La", 0.838, 0.9501, 0.7121], ["Ti", 0.4738, 0.2346, 0.8707], ["O", 0.2435, 0.5382, 0.2826], ["O", 0.9749, 0.4622, 0.5204], ["O", 0.2846, 0.3112, 0.639], ["Ti", 0.2309, 0.676, 0.547], ["O", 0.5559, 0.9341, 0.4337], ["O", 0.9431, 0.3153, 0.7894], ["La", 0.0139, 0.5534, 0.3396], ["Ti", 0.3726, 0.0019, 0.8428], ["La", 0.7342, 0.831, 0.3601], ["O", 0.3369, 0.1769, 0.8179], ["O", 0.0582, 0.8599, 0.1161], ["Ti", 0.4826, 0.8201, 0.5182], ["O", 0.8844, 0.6933, 0.4557], ["Ti", 0.7979, 0.1668, 0.3956], ["O", 0.7998, 0.6632, 0.055], ["Ti", 0.9259, 0.1764, 0.8571], ["O", 0.3919, 0.017, 0.6788], ["O", 0.781, 0.1351, 0.8158], ["Ti", 0.6414, 0.3842, 0.9989], ["O", 0.663, 0.7148, 0.2322], ["O", 0.6243, 0.2344, 0.9472], ["O", 0.5902, 0.2074, 0.3224], ["O", 0.9904, 0.0433, 0.8229], ["O", 0.2358, 0.7886, 0.6468], ["O", 0.4531, 0.9099, 0.0997], ["Ti", 0.0931, 0.3869, 0.5547], ["O", 0.5925, 0.7122, 0.4697], ["O", 0.4402, 0.8659, 0.855], ["O", 0.2816, 0.0058, 0.9864], ["O", 0.1436, 0.3728, 0.408], ["O", 0.9276, 0.1185, 0.4574], ["Ti", 0.5553, 0.0943, 0.4285], ["Ti", 0.4667, 0.233, 0.221], ["Ti", 0.373, 0.1705, 0.6504], ["O", 0.9922, 0.6442, 0.1426], ["Ti", 0.8581, 0.4425, 0.8121], ["O", 0.3505, 0.3294, 0.2573], ["O", 0.4082, 0.0878, 0.3183], ["O", 0.7371, 0.0502, 0.0474], ["O", 0.7152, 0.4401, 0.8829], ["Ti", 0.9742, 0.7016, 0.799], ["O", 0.9227, 0.4949, 0.95], ["Ti", 0.9738, 0.8107, 0.5026], ["Ti", 0.2824, 0.4221, 0.3598], ["Ti", 0.0742, 0.1084, 0.5071], ["O", 0.532, 0.8304, 0.6554], ["O", 0.9375, 0.7965, 0.9253], ["O", 0.9788, 0.0537, 0.1862], ["O", 0.0066, 0.8748, 0.3556], ["O", 0.991, 0.4042, 0.1663], ["Ti", 0.2875, 0.0248, 0.3871], ["La", 0.3997, 0.5074, 0.1148], ["O", 0.8487, 0.8974, 0.525], ["Ti", 0.4318, 0.7808, 0.0046], ["O", 0.2745, 0.7629, 0.9817], ["Ti", 0.3413, 0.4485, 0.6324], ["O", 0.4852, 0.3963, 0.9158], ["O", 0.5461, 0.3379, 0.1439], ["O", 0.4701, 0.1794, 0.5239], ["O", 0.4704, 0.6924, 0.1236], ["Ti", 0.9217, 0.7723, 0.0839], ["O", 0.7451, 0.0253, 0.3073], ["O", 0.7807, 0.3791, 0.0916], ["O", 0.8302, 0.2049, 0.235], ["Ti", 0.4845, 0.5308, 0.8123], ["Ti", 0.8885, 0.5321, 0.0961], ["O", 0.2211, 0.9677, 0.7774], ["O", 0.6881, 0.1204, 0.5083], ["La", 0.1206, 0.8988, 0.9278], ["O", 0.4141, 0.1543, 0.1019], ["O", 0.1359, 0.0756, 0.3635], ["O", 0.3294, 0.9059, 0.4782], ["O", 0.8362, 0.5301, 0.2565], ["Ti", 0.5034, 0.5741, 0.4381], ["La", 0.7517, 0.6127, 0.6073], ["Ti", 0.9043, 0.2894, 0.1276], ["La", 0.684, 0.4223, 0.2857], ["Ti", 0.3515, 0.0127, 0.1237], ["Ti", 0.2582, 0.6231, 0.8982], ["O", 0.5177, 0.2274, 0.7274], ["O", 0.2444, 0.9585, 0.2353], ["O", 0.5028, 0.5329, 0.2982], ["O", 0.7492, 0.7717, 0.7387], ["Ti", 0.2381, 0.9451, 0.6266], ["O", 0.3823, 0.6814, 0.4962], ["O", 0.5852, 0.633, 0.7636], ["Ti", 0.0755, 0.9527, 0.2467], ["O", 0.2362, 0.5202, 0.9959], ["O", 0.9069, 0.5774, 0.7419], ["O", 0.1134, 0.707, 0.4613], ["O", 0.3872, 0.4573, 0.4772], ["O", 0.6268, 0.4909, 0.4824], ["La", 0.6448, 0.3152, 0.5931], ["O", 0.6693, 0.9479, 0.8274], ["O", 0.5041, 0.0757, 0.9023], ["O", 0.1973, 0.5224, 0.586], ["O", 0.6098, 0.5259, 0.0765], ["Ti", 0.6087, 0.7972, 0.7999], ["O", 0.7655, 0.4333, 0.6765], ["O", 0.9418, 0.204, 0.0056], ["Ti", 0.6675, 0.0777, 0.9153], ["O", 0.0851, 0.9658, 0.576], ["O", 0.7752, 0.3113, 0.4315], ["O", 0.4909, 0.4429, 0.6765], ["O", 0.1189, 0.6827, 0.8369], ["O", 0.2525, 0.0995, 0.5404], ["O", 0.9772, 0.7897, 0.6747], ["O", 0.8354, 0.8726, 0.1681]]}, "structure_after_r2scan": {"lattice_angstrom": [[11.825, 0.167, -0.129], [0.167, 11.922, -0.165], [-0.129, -0.165, 11.796]], "sites_fractional": [["O", 0.5966, 0.7655, 0.9615], ["O", 0.0665, 0.2541, 0.5752], ["O", 0.3297, 0.5496, 0.7621], ["O", 0.424, 0.6204, 0.9343], ["Ti", 0.6376, 0.675, 0.0902], ["Ti", 0.8219, 0.0309, 0.177], ["La", 0.8331, 0.9396, 0.716], ["Ti", 0.4721, 0.2336, 0.8722], ["O", 0.2473, 0.546, 0.2822], ["O", 0.969, 0.4832, 0.5179], ["O", 0.2863, 0.3143, 0.6358], ["Ti", 0.2335, 0.6789, 0.5491], ["O", 0.5545, 0.9391, 0.439], ["O", 0.9384, 0.2994, 0.7897], ["La", 0.0201, 0.56, 0.33], ["Ti", 0.3698, 0.0015, 0.8452], ["La", 0.7291, 0.835, 0.3614], ["O", 0.3343, 0.1826, 0.8175], ["O", 0.0578, 0.8513, 0.1137], ["Ti", 0.4813, 0.8241, 0.5164], ["O", 0.8881, 0.7023, 0.4399], ["Ti", 0.7938, 0.1679, 0.3961], ["O", 0.8006, 0.6591, 0.0462], ["Ti", 0.9217, 0.1665, 0.8602], ["O", 0.3885, 0.0173, 0.6812], ["O", 0.7766, 0.1246, 0.8172], ["Ti", 0.6413, 0.3787, 0.9989], ["O", 0.6728, 0.7134, 0.229], ["O", 0.6229, 0.229, 0.9529], ["O", 0.5858, 0.2097, 0.325], ["O", 0.9866, 0.0328, 0.8233], ["O", 0.2376, 0.7944, 0.6466], ["O", 0.4551, 0.9131, 0.1043], ["Ti", 0.0896, 0.4012, 0.5484], ["O", 0.5903, 0.7177, 0.462], ["O", 0.4336, 0.8651, 0.8568], ["O", 0.2806, 0.0096, 0.9897], ["O", 0.141, 0.3901, 0.4028], ["O", 0.9249, 0.1201, 0.4586], ["Ti", 0.553, 0.0974, 0.4297], ["Ti", 0.4671, 0.2375, 0.219], ["Ti", 0.3699, 0.1709, 0.6532], ["O", 0.99, 0.6392, 0.1398], ["Ti", 0.8602, 0.4315, 0.8168], ["O", 0.3486, 0.3349, 0.2544], ["O", 0.4025, 0.0901, 0.3149], ["O", 0.7367, 0.0467, 0.0479], ["O", 0.7153, 0.4242, 0.8806], ["Ti", 0.9779, 0.6996, 0.7953], ["O", 0.9216, 0.4714, 0.9589], ["Ti", 0.9759, 0.8155, 0.4969], ["Ti", 0.2831, 0.4295, 0.3583], ["Ti", 0.0732, 0.1136, 0.506], ["O", 0.5303, 0.8302, 0.6564], ["O", 0.936, 0.7958, 0.9195], ["O", 0.9779, 0.0484, 0.1827], ["O", 0.0121, 0.8776, 0.3544], ["O", 0.9916, 0.3965, 0.1757], ["Ti", 0.286, 0.0271, 0.386], ["La", 0.4023, 0.5128, 0.1178], ["O", 0.8504, 0.9025, 0.5234], ["Ti", 0.4351, 0.7847, 0.006], ["O", 0.2769, 0.7664, 0.9838], ["Ti", 0.3414, 0.4491, 0.632], ["O", 0.4851, 0.395, 0.9178], ["O", 0.5446, 0.3408, 0.1457], ["O", 0.4656, 0.1782, 0.5252], ["O", 0.4747, 0.6967, 0.1258], ["Ti", 0.9213, 0.7694, 0.0794], ["O", 0.7417, 0.0265, 0.3065], ["O", 0.7788, 0.3732, 0.0959], ["O", 0.8305, 0.2018, 0.2377], ["Ti", 0.4844, 0.5288, 0.8163], ["Ti", 0.8817, 0.5305, 0.0974], ["O", 0.2173, 0.9733, 0.779], ["O", 0.6868, 0.1254, 0.5092], ["La", 0.1225, 0.8975, 0.9298], ["O", 0.4176, 0.1538, 0.1006], ["O", 0.132, 0.0777, 0.3634], ["O", 0.3283, 0.9087, 0.4755], ["O", 0.8354, 0.5299, 0.2541], ["Ti", 0.5072, 0.5792, 0.4428], ["La", 0.7884, 0.5981, 0.5923], ["Ti", 0.9055, 0.2853, 0.1324], ["La", 0.6853, 0.4214, 0.2866], ["Ti", 0.3526, 0.0174, 0.1287], ["Ti", 0.2611, 0.626, 0.9012], ["O", 0.5163, 0.2242, 0.7295], ["O", 0.2433, 0.9601, 0.234], ["O", 0.507, 0.5357, 0.3011], ["O", 0.7473, 0.7587, 0.7298], ["Ti", 0.2362, 0.9497, 0.6279], ["O", 0.384, 0.6865, 0.4988], ["O", 0.578, 0.6311, 0.7709], ["Ti", 0.0768, 0.9494, 0.244], ["O", 0.2352, 0.5279, 0.9979], ["O", 0.9175, 0.5672, 0.7563], ["O", 0.117, 0.7088, 0.4597], ["O", 0.3881, 0.464, 0.4778], ["O", 0.6312, 0.4963, 0.4891], ["La", 0.6444, 0.3175, 0.5974], ["O", 0.6696, 0.9372, 0.8318], ["O", 0.503, 0.0744, 0.8993], ["O", 0.1964, 0.5271, 0.5872], ["O", 0.6127, 0.5238, 0.0756], ["Ti", 0.6099, 0.7881, 0.7946], ["O", 0.7749, 0.4299, 0.6749], ["O", 0.9426, 0.1977, 0.0084], ["Ti", 0.6652, 0.0716, 0.9148], ["O", 0.0844, 0.9714, 0.5748], ["O", 0.7705, 0.3126, 0.4348], ["O", 0.4908, 0.4386, 0.6792], ["O", 0.1239, 0.6907, 0.8336], ["O", 0.2495, 0.1025, 0.5425], ["O", 0.9735, 0.7777, 0.6653], ["O", 0.8368, 0.8699, 0.1654]]}, "run_times": ["r²SCAN and HSE06 on the channel in our DFT code, 2 runs (3 to 12 atoms): 8 to 30 s each on 16 vCPUs (AMD EPYC, Intel Xeon).", "melt and quench of the film with PET-MAD, 16 runs (128 atoms): 2,041 to 2,748 s each on 4 vCPUs (AMD EPYC).", "relaxation of the sheet on the film with PET-MAD and D3, 16 runs (164 atoms): 357 to 690 s each on 4 vCPUs (AMD EPYC).", "r²SCAN+rVV10 relaxation of the stack in our DFT code, 15 runs (164 atoms): 71 to 168 s each on 16 vCPUs (AMD EPYC, Intel Xeon).", "melt, quench and vibrations of the glass with PET-MAD, on its energy's gradient, 6 runs (116 atoms): 4,289 to 5,906 s each on 4 vCPUs (AMD EPYC).", "r²SCAN relaxation of the glass in our DFT code, 6 runs (116 atoms): 348 to 1,208 s each on 16 vCPUs (AMD EPYC, Intel Xeon).", "levels of the glass in our DFT code, once with HSE06 and twice with dielectric-dependent PBE0, 6 runs (116 atoms): 371 to 544 s each on 16 vCPUs (AMD EPYC).", "r²SCAN+rVV10 relaxation of the stack in our DFT code, with no result as it stopped with an error, 2 runs: 251 to 254 s each on 16 vCPUs (AMD EPYC)."]}